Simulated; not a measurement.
{"subject": "Diffusion of one Ti adatom on Ir(100)", "series": ["Adatoms on Ir(100), in which the adatom changes", "Ti adatoms on metals' fcc (100) faces, in which the substrate's metal changes"], "substrate": "The cell has Ir₈₀ and one adatom, in 10.84 × 10.84 Å at 90°, and is 23.2 Å high. It was cut from the fcc crystal (a = 3.834 Å in r²SCAN+rVV10), with close-packed rows along x, and its lowest 32 atoms are held. The clean slab was relaxed in each semilocal method, also from one random shake, which found nothing lower by over 0.02 eV. No other reconstruction was tried, whatever the real face does.", "method": {"r²SCAN+rVV10": "Plane-wave PAW in the DFT code, with a cutoff of 570 eV (the middle of a smooth one), 3 × 3 k-points centred on Γ, Gaussian smearing of 0.15 eV extrapolated to zero, and a dipole correction. Sites and saddles were run without spin, unless a test of each found a lower magnetic state. Each site and saddle is converged to 0.03 eV/Å on DFT's own forces, and each saddle's DFT curvature along its path is negative or nearly zero, unless a doubt says otherwise. Forces had an SCF tolerance of 1e-6 eV an atom, which is looser than the default. Each energy had the default, and the program's search for lower electronic states.", "PBEsol": "Converged in the same way at its own lattice constant (-0.1%), with a cutoff of 420 eV. Its points began at r²SCAN+rVV10's, and it had no search of its own for other sites or paths.", "RPBE": "Converged in the same way at its own lattice constant (+1.4%), with a cutoff of 420 eV. Its points began at r²SCAN+rVV10's, and it had no search of its own for other sites or paths.", "search": "The learned potential PET-MAD-S v1.6.0 and then PET-OMAD-S v1.0.0, corrected to this case's 16 r²SCAN+rVV10 points, proposed the structures. From 5 unlike places it found 1 site and traced 1 path between sites, and 2 exchanges with one surface atom, of which DFT followed the lowest if it came within about 0.6 eV of the hops. Every energy here is DFT's, but which sites a saddle joins, and the stability of each point in other directions, rest on that corrected potential.", "left_out": "The energies have no zero-point or thermal part, and no spin–orbit coupling. The cell is neutral, and the surface has no defects but those named."}, "known_errors": ["Against 87 measured barriers on flat faces, mostly of metals, r²SCAN+rVV10's median error is 26% (0.08 eV), more often too high than too low, which misses our mark of 20%. Between cases that share an adatom or a substrate and differ by over 0.1 eV, it has the right order in 169 of 186 pairs, with a mean error of 47% of the mean difference. The measurements have errors too, and those of different laboratories sometimes differ severalfold. On the 67 that all three have, the median errors are 25% in r²SCAN+rVV10, 26% in PBEsol and 19% in RPBE.", "Against 26 measured adsorption energies of metal atoms, nearly all on metals, r²SCAN+rVV10's median error is 26% (0.53 eV; always guessing the measured median gives 15%), and it binds too strongly in 21. That misses our mark of 10%.", "A harder search from other starts, begun on another potential, was made for 24 random cases of this sort. It changed none of 31 barriers by over 0.03 eV, and 2 more had a value in only one of the searches. Rearranged structures are only met by chance, and it met one over 0.1 eV below the usual search's lowest in 1 of those cases. In one its lowest site was 1.6 eV (20%) higher.", "In 15 random cases on flat metals, two more layers with a finer k-mesh and more vacuum changed barriers by a mean of 0.01 eV (2% of their mean size) and at most 0.03 eV, and adsorption energies by a mean of 0.04 eV (1% or less of their mean size) and at most 0.14 eV. In 1 case the larger cell gave no barrier. In one more the two cells' lowest sites were unlike structures, 2.8 eV apart.", "In 11 random cases on flat metals, a wider cell changed barriers by a mean of 0.01 eV (3% of their mean size) and at most 0.07 eV, and adsorption energies by a mean of 0.04 eV (1% of their mean size) and at most 0.11 eV. In one more the two cells' lowest sites were unlike structures, 1.1 eV apart."], "meanings": "An adsorption energy is from the clean slab and the free atom, and is negative where the atom binds. A barrier for hopping is the highest saddle on the lowest route that was found from the adatom's lowest site to a copy of it, less that site's energy. A structure counts as rearranged, and not as a site, if an atom of the slab has left its place, or if the adatom lies over 2 Å below where it would touch the slab from above (by covalent radii). In an exchange the adatom takes a surface atom's place, and that atom becomes the adatom. Its barrier also counts from the lowest site.", "energies_eV": {"barrier for hopping, in the easiest direction": {"r²SCAN+rVV10": 1.021, "PBEsol": 1.007, "RPBE": 0.928}, "barrier for exchange with a surface atom": {"r²SCAN+rVV10": 1.602, "PBEsol": 1.725, "RPBE": 1.385}, "adsorption energy": {"r²SCAN+rVV10": -7.28, "PBEsol": -7.986, "RPBE": -6.821}}, "agreement_between_methods": ["The barrier for hopping spans 0.093 eV among these 3 methods, or 9% of their mean size.", "The adsorption energy spans 1.165 eV among these 3 methods, or 16% of their mean size.", "Of the easiest hop and exchange, the easiest hop is lower in r²SCAN+rVV10, PBEsol and RPBE.", "They agree on the sign of each energy that more than one of them gives."], "rates_per_second": {"about": "At 25, 100, 250 and 400 °C, for crossing one copy of that saddle from the site that its barrier counts from, by transition-state theory with no tunnelling or recrossing. Every method takes r²SCAN+rVV10's prefactors, which treat the adatom alone, on a held slab, as a quantum harmonic oscillator. The prefactors haven't been checked against measurements, and an error of 0.1 eV in a barrier changes a rate 49-fold at 25 °C and 5.6-fold at 400 °C.", "hopping, in the easiest direction": {"prefactor": "3.3e12, 3.3e12, 3.3e12, 3.3e12 (from vibrations of 4.6, 4.6 and 8.7 THz at the site, and 5.7 and 9.8 THz across the saddle)", "r²SCAN+rVV10": "1.8e-5, 5.3e-2, 4.8e2, 7.5e4", "PBEsol": "3.1e-5, 8.2e-2, 6.5e2, 9.5e4", "RPBE": "6.7e-4, 9.6e-1, 3.8e3, 3.7e5", "fastest_over_slowest": "37, 18, 7.9, 5"}, "exchange with a surface atom": {"prefactor": "3.3e12, 3.3e12, 3.3e12, 3.3e12 (assumed to be that for hopping in the easiest direction, so these rates may be tenfold off or more)", "r²SCAN+rVV10": "2.7e-15, 7.6e-10, 1.2e-3, 3.3e0", "PBEsol": "2.3e-17, 1.7e-11, 7.9e-5, 4.0e-1", "RPBE": "1.3e-11, 6.5e-7, 1.5e-1, 1.4e2", "fastest_over_slowest": "5.6e5, 3.9e4, 1.9e3, 3.5e2"}}, "routes_in_r²SCAN+rVV10": {"barrier for hopping, in the easiest direction": "Routes of this height span the whole plane. On the corrected potential one of them has 1 move, of 2.7 Å, and advances by (0.0, -2.7) Å.", "barrier for exchange with a surface atom": "On the corrected potential the Ir atom that is pushed out ends 3.7 Å from where the adatom was."}, "sites_and_saddles_in_r²SCAN+rVV10": {"lowest site": {"place": "a fourfold hollow", "nearest_neighbours_A": "4 Ir at 2.48", "height_over_the_clean_slab's_outermost_atom_A": 1.63, "most_displaced_atom_of_the_slab": "Ir, by 0.06 Å", "adatom's_Bader_charge_e": 1.41, "adatom's_Hirshfeld_moment_muB": 0.0, "change_in_the_work_function_eV": -0.95, "atoms_around_the_adatom_A": "Ti 0.00 0.00 0.00; Ir 1.36 1.36 -1.57; Ir 1.36 -1.36 -1.57; Ir -1.36 1.36 -1.57; Ir -1.36 -1.36 -1.57; Ir 0.00 0.00 -3.42"}, "saddle of the hop": {"energy_over_the_lowest_site_eV": 1.021, "place": "a bridge", "nearest_neighbours_A": "2 Ir at 2.26", "height_over_the_clean_slab's_outermost_atom_A": 1.8, "most_displaced_atom_of_the_slab": "Ir, by 0.11 Å", "adatom's_Bader_charge_e": 1.32, "adatom's_Hirshfeld_moment_muB": 0.0, "change_in_the_work_function_eV": -1.05, "adatom's_rough_share_of_the_motion_along_the_path": 0.97, "atoms_around_the_adatom_A": "Ti 0.00 0.00 0.00; Ir 1.44 0.00 -1.74; Ir -1.45 0.00 -1.74; Ir 1.36 -2.70 -1.78; Ir 1.36 2.70 -1.78; Ir -1.36 -2.70 -1.78; Ir -1.36 2.70 -1.78; Ir 0.00 1.36 -3.59; Ir 0.00 -1.36 -3.59"}, "saddle of the exchange": {"energy_over_the_lowest_site_eV": 1.602, "nearest_neighbours_A": "3 Ir at 2.41, 1 Ir at 2.76", "height_over_the_clean_slab's_outermost_atom_A": 1.45, "most_displaced_atom_of_the_slab": "Ir, by 1.46 Å, with its neighbours 1 Ti at 2.41, 2 Ir at 2.44 Å", "adatom's_Bader_charge_e": 1.41, "adatom's_Hirshfeld_moment_muB": 0.0, "change_in_the_work_function_eV": -0.58, "adatom's_rough_share_of_the_motion_along_the_path": 0.25, "atoms_around_the_adatom_A": "Ti 0.00 0.00 0.00; Ir -1.07 1.64 -1.41; Ir 1.64 -1.07 -1.41; Ir -1.69 -1.69 -0.32; Ir 1.67 1.66 -1.43; Ir 0.30 0.30 -3.23; Ir -2.40 0.31 -3.25; Ir 0.31 -2.40 -3.25; Ir -3.75 -1.04 -1.44; Ir -1.04 -3.75 -1.44"}, "end of the exchange": {"nearest_neighbours_A": "1 Ir at 2.41, 2 Ir at 2.68, 1 Ir at 2.70, 2 Ir at 2.74, 2 Ir at 2.83, 1 Ir at 2.84", "height_over_the_clean_slab's_outermost_atom_A": 0.22, "most_displaced_atom_of_the_slab": "Ir, by 2.47 Å, with its neighbours 1 Ti at 2.41, 2 Ir at 2.53, 1 Ir at 2.62 Å", "place": "in the place of the atom that it pushed out", "adatom's_Bader_charge_e": 1.58, "adatom's_Hirshfeld_moment_muB": 0.0, "change_in_the_work_function_eV": -0.42, "atoms_around_the_adatom_A": "Ti 0.00 0.00 0.00; Ir -1.36 -1.36 1.45; Ir -0.07 2.67 -0.23; Ir 2.67 -0.07 -0.23; Ir 1.27 1.27 -2.01; Ir 1.26 -1.40 -1.98; Ir -1.40 1.26 -1.98; Ir -0.08 -2.82 -0.17; Ir -2.82 -0.08 -0.17; Ir -1.41 -1.41 -2.02; Ir 2.63 2.63 -0.22; Ir -2.78 2.64 -0.22; Ir 2.64 -2.78 -0.22; Ir -2.79 -2.79 -0.20; Ir -0.07 -0.07 -3.96"}}, "clean_surface": {"work_function_eV": {"r²SCAN+rVV10": 5.73, "PBEsol": 5.68, "RPBE": 5.4}, "top_layer's_d_band_centre_from_the_Fermi_level_eV": {"r²SCAN+rVV10": {"Ir": -2.19}}}, "free_atom": {"moment_muB": {"r²SCAN+rVV10": 4.0, "PBEsol": 4.0, "RPBE": 3.7}, "note": "Each is that method's lowest state, while the real atom has 2 unpaired electrons (by ASE's table)."}, "run_times": ["r²SCAN+rVV10 relaxation of a bulk metal in the DFT code (1 atoms): 12 s on 8 vCPUs (AMD EPYC).", "r²SCAN+rVV10 relaxation of a clean slab (80 atoms): 676 s on 16 vCPUs (AMD EPYC).", "search for sites and paths on the learned potential PET-MAD-S v1.6.0 (81 atoms): 227 s on 8 vCPUs (AMD EPYC).", "r²SCAN+rVV10 single points that steer the search in the DFT code, 2 runs (81 atoms): 25 to 30 s each on one H100.", "search for sites and paths on the learned potential PET-OMAD-S v1.0.0, corrected to the DFT points so far, 2 runs (81 atoms): 103 to 118 s each on 8 vCPUs (AMD EPYC, Intel Xeon).", "r²SCAN+rVV10 points that settle a minimum, and its search for lower states, in the DFT code, 2 runs (81 atoms): 61 to 65 s each on one H100.", "r²SCAN+rVV10 points that settle a saddle, and its search for lower states, in the DFT code, 2 runs (81 atoms): 53 to 79 s each on one H100.", "r²SCAN+rVV10 single point of a clean slab, with the search for lower states, in the DFT code (80 atoms): 773 s on 16 vCPUs (AMD EPYC).", "r²SCAN+rVV10 states of a free atom in the DFT code (1 atoms): 54 s on 8 vCPUs (AMD EPYC).", "r²SCAN+rVV10 single points for the adatom's vibrations in the DFT code, 2 runs (81 atoms): 28 to 30 s each on one H100.", "PBEsol relaxation of a bulk metal in the DFT code (1 atoms): 8 s on 8 vCPUs (AMD EPYC).", "PBEsol relaxation of a clean slab, 2 runs (80 atoms): 42 to 250 s each on 16 vCPUs (AMD EPYC).", "PBEsol single point of a clean slab, with the search for lower states, in the DFT code (80 atoms): 277 s on 16 vCPUs (AMD EPYC).", "PBEsol states of a free atom in the DFT code (1 atoms): 24 s on 8 vCPUs (AMD EPYC).", "PBEsol points that settle a minimum, and its search for lower states, in the DFT code (81 atoms): 30 s on one H100.", "PBEsol points that settle a saddle, and its search for lower states, in the DFT code, 2 runs (81 atoms): 34 to 48 s each on one H100.", "RPBE relaxation of a bulk metal in the DFT code (1 atoms): 9 s on 8 vCPUs (AMD EPYC).", "RPBE relaxation of a clean slab, 2 runs (80 atoms): 30 to 284 s each on 16 vCPUs (AMD EPYC).", "RPBE single point of a clean slab, with the search for lower states, in the DFT code (80 atoms): 300 s on 16 vCPUs (AMD EPYC).", "RPBE states of a free atom in the DFT code (1 atoms): 65 s on 8 vCPUs (AMD EPYC).", "RPBE points that settle a minimum, and its search for lower states, in the DFT code (81 atoms): 46 s on one H100.", "RPBE points that settle a saddle, and its search for lower states, in the DFT code, 2 runs (81 atoms): 32 to 36 s each on one H100."]}